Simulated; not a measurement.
{"reaction": "MoO2(acac)2 → MoO2(acac) + acac", "what": "Loss of acac from bis(acetylacetonato)dioxomolybdenum as a radical, in the gas", "ligands": {"acac": "acetylacetonato"}, "about": "Each species is calculated as one uncharged molecule in vacuum, in its lowest form found, whatever its form in a real solid, liquid or vapour. Molecules are chosen to fill series, and some have never been made.", "series": ["Loss of X from MoO2X2 as a radical, in the gas"], "method": {"program": "The DFT code, in Gaussian basis sets, with all electrons and scalar relativity (X2C).", "structures": "Shapes, conformers and spins were searched with the learned potential OrbMol-v2. The lowest few of each spin were then relaxed in PBE0-D3(BJ), which also gave the harmonic vibrations. That used x2c-TZVPPall on C and H, and the energies' basis on other atoms.", "energies": "Single points on those structures, each with a search for lower electronic states, in x2c-TZVPPall (quadruple zeta from K on) with added diffuse functions, and with no counterpoise correction. Open shells are unrestricted, and so is a singlet where that lowers it. Each species has the spin that is lowest in ωB97M-V, which is the main method. ωB97M(2) is a double hybrid. Its second-order term can fail badly for a partly filled d shell, above all in the first row.", "CCSD(T)": "On restricted Hartree–Fock orbitals, in x2c-TZVPPall, plus MP2's change on going to x2c-QZVPPall with added diffuse functions. Hf to Hg instead have cc-pwCVTZ-PP and cc-pwCVQZ-PP, with core potentials. The valence is correlated, with any shells just under it, and the rest is frozen. It isn't extrapolated to a complete basis.", "thermal_terms": "An ideal gas at 1 bar, of rigid rotors with PBE0-D3(BJ)'s unscaled harmonic vibrations. The entropy of modes under about 100 cm⁻¹ is damped by Grimme's formula. Only one conformer counts, so entropies and free energies of floppy molecules are rough. All the methods share these terms, and the spin–orbit shift.", "charges_and_bond_orders": "Intrinsic charges and spin populations come from the DFT code's own form of intrinsic atomic orbitals, and bond orders are Wiberg–Mayer indices in similar orbitals.", "spin_orbit_coupling": "Its shift is that of self-consistent two-component PBE0, in a triple-zeta basis with spin–orbit core potentials on heavy atoms. A light degenerate radical has its first-order lowering instead, and a free F, Cl or Br atom has its hydride's shift plus that lowering (an atom's from the DFT code's built-in PBE atom)."}, "check_against_measurements": "This reaction counts as unchecked, as the check had too few cases like it. On 30 measured transition metals' bond enthalpies (nearly all to F, Cl or methyl, and none of them to Zr or Hf), ωB97M-V is off by a mean of 18 kJ/mol (4.8%), and passes the marks that were set beforehand.", "check_of_the_search": "Of 139 random reactions that were searched again, with 2.5 times the effort and other random starts, 0 of 263 species and 2 of 32 saddles came out over 4 kJ/mol lower. The largest fall in a barrier was 41 kJ/mol (13%). The reaction enthalpies moved by a mean of 0.1 kJ/mol (0.04%). That leaves out 1 whose repeat hadn't ended.", "products_less_reactants": {"enthalpy_at_298_K_kJ_per_mol": {"ωB97M-V": 296.2, "PBE0-D3(BJ)": 296.7, "r²SCAN-D4": 323.2, "ωB97M(2)": 325.7, "CCSD(T)": 319.5}, "agreement": "The 5 values agree on its sign. They span 30 kJ/mol, or 10% of ωB97M-V's.", "its_parts_kJ_per_mol": {"ωB97M-V electronic energy": 307.7, "spin–orbit shift": -0.2, "PBE0-D3(BJ) zero-point energy": -12.8, "heating to 298 K": 1.6}, "PBE0-D3(BJ)_entropy_at_298_K_J_per_mol_K": 218, "ωB97M-V_Gibbs_energy_at_1_bar_kJ_per_mol": {"298 K": 231, "500 K": 186, "700 K": 141}, "D3(BJ)_dispersion's_part_of_PBE0's_value_kJ_per_mol": 23.6}, "the_broken_bond_in_PBE0-D3(BJ)": {"ligand": "acac", "binds": "by 2 of its 2 possible donor atoms", "distances_Å": {"Mo–O": [2.001, 2.218]}, "sum_of_those_bonds'_orders": 0.79, "ligand's_intrinsic_charge_e": -0.4, "ligand's_Bader_charge_e": -0.6, "electronic_energy_to_part_the_unrelaxed_fragments_kJ_per_mol": 463, "their_relaxation_afterwards_kJ_per_mol": {"the rest": -94, "the ligand": -61}}, "ceilings_on_the_rate": {"method": "A rough ceiling, as no path was searched: the equilibrium constant, times the rate at which the two products would rejoin if every collision of hard spheres 5 Å across did so, and at most kT/h. A barrier to rejoining, a change of spin or the need to line up makes the real rate lower, perhaps by powers of ten. It's the forward rate alone, in the high-pressure limit, so a small molecule at a reactor's pressure can be far slower, and a surface far faster. The rates aren't checked against measurements, and an error of 10 kJ/mol changes one 8-fold at 300 °C. The methods share their entropies, whose error can be tenfold too, and isn't in the spread.", "200 °C": {"log10_of_the_rate_per_s": {"ωB97M-V": -11.5, "PBE0-D3(BJ)": -11.6, "r²SCAN-D4": -14.5, "ωB97M(2)": -14.8, "CCSD(T)": -14.1}, "spread_across_methods_in_powers_of_ten": 3.3, "in_ωB97M-V": {"set_by": "the products' parting", "ΔH_kJ_per_mol": 295, "log10_of_the_prefactor_of_exp(−ΔH/RT)_per_s": 21.0}}, "300 °C": {"log10_of_the_rate_per_s": {"ωB97M-V": -5.8, "PBE0-D3(BJ)": -5.9, "r²SCAN-D4": -8.3, "ωB97M(2)": -8.5, "CCSD(T)": -7.9}, "spread_across_methods_in_powers_of_ten": 2.7, "in_ωB97M-V": {"set_by": "the products' parting", "ΔH_kJ_per_mol": 294, "log10_of_the_prefactor_of_exp(−ΔH/RT)_per_s": 21.0}}, "400 °C": {"log10_of_the_rate_per_s": {"ωB97M-V": -1.8, "PBE0-D3(BJ)": -1.9, "r²SCAN-D4": -3.9, "ωB97M(2)": -4.1, "CCSD(T)": -3.6}, "spread_across_methods_in_powers_of_ten": 2.3, "in_ωB97M-V": {"set_by": "the products' parting", "ΔH_kJ_per_mol": 293, "log10_of_the_prefactor_of_exp(−ΔH/RT)_per_s": 20.9}}}, "species": [{"species": "MoO2(acac)2", "name": "bis(acetylacetonato)dioxomolybdenum", "formula": "C10H14MoO6", "spin": "singlet", "starts_relaxed": {"by the learned potential": 32, "by DFT, until clearly higher": 2}, "in_PBE0-D3(BJ)": {"bonds_to_the_centre": [{"ligand": "O", "count": 2, "distances_Å": {"Mo–O": 1.675}, "bond_order": 1.86, "relaxed_force_constant_N_per_m": 818, "ligand's_intrinsic_charge_e": -0.5}, {"ligand": "acac", "count": 2, "binds": "by 2 of its 2 possible donor atoms", "distances_Å": {"Mo–O": [2.001, 2.218]}, "sum_of_those_bonds'_orders": 0.79, "ligand's_intrinsic_charge_e": -0.4}], "angles_degrees": {"O–Mo–O": [75, 80, 90, 96, 99, 105, 156, 165]}, "centre's_charge_e": {"intrinsic": 1.81, "Bader": 2.79}, "dipole_moment_D": 6.68, "highest_filled_level_eV": -7.14, "orbital_gap_eV": 5.04, "zero_point_energy_kJ_per_mol": 611.2, "entropy_at_298_K_J_per_mol_K": 602, "strongest_harmonic_infrared_bands_[cm⁻¹,km/mol]": [[1036, 247], [1442, 329], [1581, 1116], [1669, 581], [1691, 443]], "atoms_Å": "Mo 0.000 0.000 0.000; O 0.072 -1.328 -1.018; O -0.124 1.329 -1.011; C -0.744 2.505 3.694; C -1.041 1.568 2.564; O -0.106 1.334 1.769; C -2.332 1.014 2.444; C -2.705 0.180 1.412; C -4.100 -0.341 1.312; O -1.933 -0.221 0.469; H -0.486 3.482 3.281; H 0.133 2.144 4.234; H -1.581 2.613 4.381; H -3.077 1.276 3.180; H -4.074 -1.432 1.323; H -4.731 0.020 2.121; H -4.526 -0.040 0.353; C 0.931 -2.511 3.647; C 1.171 -1.573 2.505; O 0.196 -1.337 1.759; C 2.454 -1.020 2.319; C 2.774 -0.183 1.272; C 4.162 0.338 1.101; O 1.954 0.220 0.370; H 0.636 -3.484 3.247; H 1.806 -2.633 4.282; H 0.093 -2.141 4.240; H 3.236 -1.284 3.015; H 4.834 -0.025 1.876; H 4.538 0.039 0.121; H 4.137 1.429 1.115"}}, {"species": "MoO2(acac)", "name": "(acetylacetonato)dioxomolybdenum", "formula": "C5H7MoO4", "spin": "doublet", "⟨S²⟩_in_ωB97M-V": 0.754, "starts_relaxed": {"by the learned potential": 24, "by DFT, until clearly higher": 1}, "in_PBE0-D3(BJ)": {"bonds_to_the_centre": [{"ligand": "O", "count": 2, "distances_Å": {"Mo–O": 1.69}, "bond_order": 1.8, "relaxed_force_constant_N_per_m": 776, "ligand's_intrinsic_charge_e": -0.62}, {"ligand": "acac", "count": 1, "binds": "by 2 of its 2 possible donor atoms", "distances_Å": {"Mo–O": [2.043, 2.043]}, "sum_of_those_bonds'_orders": 0.93, "ligand's_intrinsic_charge_e": -0.37}], "angles_degrees": {"O–Mo–O": [85, 112, 113, 117]}, "centre's_charge_e": {"intrinsic": 1.6, "Bader": 2.38}, "centre's_intrinsic_spin_population": 0.93, "dipole_moment_D": 7.85, "highest_filled_level_eV": -5.84, "orbital_gap_eV": 3.15, "zero_point_energy_kJ_per_mol": 312.7, "entropy_at_298_K_J_per_mol_K": 447, "strongest_harmonic_infrared_bands_[cm⁻¹,km/mol]": [[969, 324], [1020, 163], [1417, 238], [1588, 534], [1630, 560]], "atoms_Å": "Mo 0.000 0.000 0.000; O -1.612 -0.457 0.218; O 0.359 1.650 0.071; C 2.924 -2.609 1.877; C 2.172 -1.980 0.755; O 1.288 -1.131 1.111; C 2.451 -2.328 -0.564; C 1.794 -1.791 -1.668; C 2.156 -2.224 -3.047; O 0.863 -0.920 -1.607; H 2.216 -3.111 2.540; H 3.669 -3.320 1.530; H 3.407 -1.824 2.463; H 3.225 -3.060 -0.742; H 2.957 -2.959 -3.054; H 2.455 -1.347 -3.626; H 1.271 -2.638 -3.533"}}, {"species": "acac", "name": "the neutral radical of the acetylacetonato ligand", "formula": "C5H7O2", "smiles": "CC(=O)C=C(C)[O]", "spin": "doublet", "⟨S²⟩_in_ωB97M-V": 0.77}], "run_times": ["search over shapes, conformers and spins, with the learned potential OrbMol-v2, 3 runs (14 to 31 atoms): 49 to 183 s each on 4 vCPUs (AMD EPYC, Intel Xeon).", "PBE0-D3(BJ) relaxations and vibrations, in the DFT code (31 atoms): 670 s on 16 vCPUs (AMD EPYC).", "single points in four functionals, with PBE0's charges and bond orders, in the DFT code (31 atoms): 167 s on 16 vCPUs (AMD EPYC).", "PBE0-D3(BJ) relaxations and vibrations, in the DFT code (17 atoms): 256 s on 8 vCPUs (AMD EPYC).", "single points in four functionals, with PBE0's charges and bond orders, in the DFT code (17 atoms): 233 s on 8 vCPUs (AMD EPYC).", "PBE0-D3(BJ) relaxations and vibrations, in the DFT code (14 atoms): 62 s on 4 vCPUs (AMD EPYC).", "single points in four functionals, with PBE0's charges and bond orders, in the DFT code (14 atoms): 60 s on 4 vCPUs (AMD EPYC).", "PBE0 single points without and with spin–orbit coupling, in the DFT code (31 atoms): 19 s on 16 vCPUs (AMD EPYC).", "CCSD(T) in a triple-zeta basis, and MP2 in a quadruple-zeta one, in the DFT code, 2 runs (17 to 31 atoms): 71 to 94 s each on one H200.", "PBE0 single points without and with spin–orbit coupling, in the DFT code (17 atoms): 90 s on 8 vCPUs (AMD EPYC).", "PBE0 single points without and with spin–orbit coupling, in the DFT code (14 atoms): 97 s on 4 vCPUs (AMD EPYC).", "CCSD(T) in a triple-zeta basis, and MP2 in a quadruple-zeta one, in the DFT code (14 atoms): 330 s on 16 vCPUs (AMD EPYC).", "PBE0-D3(BJ) single points of the two unrelaxed fragments, in the DFT code (17 atoms): 16 s on 8 vCPUs (AMD EPYC)."]}